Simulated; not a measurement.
{"formula": "Ca2FeIr2", "space_group": "Immm", "property": "electric field gradients and quadrupole couplings", "method": {"name": "r²SCAN", "program": "dft", "known_error": "These runs use the DFT code's usual PAW data, as the ground state did."}, "notes": ["The gradients are for atoms at rest. Vzz is the tensor's principal value of largest size. A coupling is the size of eQVzz/h, for the isotope's tabulated quadrupole moment Q (Stone, IAEA, INDC(NDS)-0833, 2021).", "Spin–orbit coupling is left out, which can move the gradients at and beside Ir. In our tests it moved some heavy elements' by next to nothing, and Bi's in Bi₂Se₃ by over half.", "The gradients are those of the magnetic state, whose order, uneven filling of the orbitals or slight distortion can give a site a gradient or an asymmetry that the structure's symmetry forbids. Where it makes a site's atoms differ, the largest is given. An NQR line leaves out the hyperfine field of that order, which would split it.", "The remaining notes are on the crystal's structure and ground state.", "r²SCAN puts the magnetic metals Cr, Fe and Co too low in energy beside many of their compounds, so one that has been made can seem unstable, most of all where that element is among its competing phases.", "r²SCAN can give a metal moments that are too large, or that the real one lacks, and can choose the wrong order."], "caution": "Some of these results are doubtful; see the notes after them.", "values": {"sites": {"Ca": {"Vzz_1e21_V_per_m2": -3.69, "asymmetry": 0.66, "isotope": "43Ca", "quadrupole_coupling_size_MHz": 3.64, "highest_NQR_line_MHz": 0.745}, "Fe": {"Vzz_1e21_V_per_m2": -6.87, "asymmetry": 0.21}, "Ir": {"Vzz_1e21_V_per_m2": -20.3, "asymmetry": 0.9, "Vzz_axis": "along b (towards a neighbouring Ir)", "isotope": "191Ir", "quadrupole_coupling_size_MHz": 400, "highest_NQR_line_MHz": 226}}}, "structure": {"cell": {"a": 4.151, "b": 5.33, "c": 9.101}, "sites": [["Ca", "4i", 0, 0, 0.2978], ["Fe", "2b", 0, 0.5, 0.5], ["Ir", "4g", 0, 0.2629, 0]], "relaxed_in": "r²SCAN", "starting_structure": "a calculated one from the Alexandria database"}, "ground_state": {"method": "r²SCAN", "program": "dft", "energy_above_hull_meV_per_atom": 11, "magnetic_order": "antiferromagnetic"}, "notes_on_the_results": {"notes": ["By Löwdin's projections in the DFT code, Ir's d orbitals hold 8.18 electrons, and dxy + dx²−y² − (dxz + dyz)/2 − dz² is +0.27, with z along the axis of Vzz. These counts move charge from anions to cations, so they compare only between sites with like neighbours, and to about 0.03 electron. A positive imbalance makes Vzz more positive, but uneven p orbitals, which aren't counted, often outweigh it.", "The gradient at Ir is less sure than the known error says.", "At Ca and Fe, a coarser mesh of k-points may change the gradient by up to a quarter, or by 0.04 × 10²¹ V/m² where it is small.", "Where the asymmetry is near 1, Vzz's sign and axis say little."]}, "run_times": {"this_property": ["r²SCAN single point with electric field gradients (10 atoms, 2,000 k-points, spin-polarised): 3.1 min on 16 vCPUs (Intel Xeon).", "r²SCAN single point with electric field gradients on a coarser k-mesh as a check (10 atoms, 968 k-points, spin-polarised): 77 s on 16 vCPUs (Intel Xeon).", "r²SCAN single point (10 atoms, 432 k-points, spin-polarised): 98 s on 16 vCPUs (AMD EPYC).", "Together these used 97 vCPU-minutes."]}}